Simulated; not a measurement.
{"formula": "Cs2ZnCoO4", "space_group": "Fddd", "property": "magnetic ordering temperature, exchange couplings and magnons", "method": {"name": "r²SCAN+U (U = 2.3 eV on Co) fit to collinear orders' energies, with a classical Monte Carlo", "program": "The DFT code and UppASD 6.0.2", "known_error": "On oxides and fluorides with a U it was mostly too low, and came within a quarter of the measured ordering temperature for 7 of 9 in our first test but only 1 of 11 in a second, where it gave 0.1 to 2 times the measured one, and it was far too high for a ferromagnetic iodide."}, "notes": ["These values belong to the calculated collinear order, which may well not be the real one, and another order would have others.", "The couplings are from the energies of collinear orders, with the relaxed crystal held. 11 runs were made, in cells of up to 32 atoms. The k-meshes have 16 to 45 points.", "The model leaves out anisotropy, which can hold a collinear order against a small gain.", "The Curie–Weiss temperature is much rougher than an ordering temperature, and can have the wrong sign where couplings compete.", "A coupling's neighbours are the number of such pairs that an atom of its first site has, on average.", "With the same couplings, quantum spins S would have mean-field and Curie–Weiss temperatures (S + 1)/S times as large as these classical ones.", "With a U the couplings and magnons may still be too strong. Classical spins order too low, which can hide that in the temperature.", "The remaining notes are on the crystal's structure and ground state.", "In our tests on oxides, the gap in r²SCAN with a U missed measured ones by 0.5 eV on average, and was about as often too wide as too narrow.", "r²SCAN+U can choose the wrong magnetic order, or give one to a crystal that really has none."], "caution": "Some of these results are doubtful; see the notes after them.", "structure": {"origin_choice": 2, "cell": {"a": 5.029, "b": 12.273, "c": 21.525}, "sites": [["Cs", "16g", 0.125, 0.125, 0.2988], ["Zn", "8a", 0.125, 0.125, 0.125], ["Co", "8b", 0.125, 0.125, 0.625], ["O", "32h", 0.1037, 0.2917, 0.8303]], "relaxed_in": "r²SCAN+U (U = 2.3 eV on Co)", "starting_structure": "a calculated one from the Alexandria database"}, "values": {"neel_temperature_K": null, "mean_field_temperature_K": 70, "curie_weiss_temperature_K": -74, "model_keeps_the_order": false, "magnon_bandwidth_meV": null, "mean_spins_with_what_they_induce_μB": {"Co": 5.0}, "chief_couplings": [{"pair": "Co–Co", "distance_Å": 5.03, "neighbours": 2, "spins": "opposed", "J_meV": -9.0}, {"pair": "Co–Co", "distance_Å": 6.32, "neighbours": 4, "spins": "75% opposed", "J_meV": -0.07}, {"pair": "Co–Co", "distance_Å": 6.63, "neighbours": 4, "spins": "half opposed", "J_meV": -0.23}, {"pair": "Co–Co", "distance_Å": 7.25, "neighbours": 4, "spins": "25% opposed", "J_meV": -0.02}]}, "ground_state": {"method": "r²SCAN+U", "program": "dft", "energy_above_hull_meV_per_atom": 114, "magnetic_order": "antiferromagnetic", "kind_of_order_is_decided_in_this_method": false}, "notes_on_the_results": {"notes": ["They are fitted to E = −Σ J e·e over pairs of unit vectors, so a positive J favours parallel spins. There are 4 couplings, out to 7.3 Å, which take in those of longer bonds. The fit misses the energies by 0.00 meV per spin, where those energies span 19 meV per spin.", "All of one atom's couplings add up to: Co +18.0 meV. In such a sum each counts as positive where it favours this order. In the model, parallel spins lie 19 meV per spin above this order, with the structure held.", "Cooled in UppASD, the model ends in a spiral or canted state, 0.02 meV per spin below this order. That gain is 0.2% of the cooled state's energy. In that state the Co–Co pairs at 6.63 Å that are opposed in this order have a mean cosine of 0.00, and the Co–Co pairs at 6.63 Å that are parallel in this order have a mean cosine of 0.00.", "In a classical Monte Carlo (UppASD) the cooled state orders at 7.4 K, against 70 K in mean field. Since that state isn't the collinear order that was calculated, only the mean-field figure, which is nearly the same for both, is given as a value. Its couplings of over a twentieth of the strongest join the spins only into chains. The Monte Carlo's figure then rests on what little holds the order together, and on the shape of the sample that was simulated, so it isn't given as a value. Whether and where the real crystal orders would also depend on quantum fluctuations and on the anisotropy, which is left out."]}, "run_times": {"this_property": ["r²SCAN+U single point, 9 runs (32 atoms, spin-polarised): from 12 s (20 k-points) to 49 s (16 k-points) on 16 vCPUs (Intel Xeon), summing to 4.1 min.", "r²SCAN+U single point, 2 runs (16 atoms, 45 k-points, spin-polarised): 22 to 46 s each on 4 vCPUs (Intel Xeon).", "UppASD, classical Heisenberg Monte Carlo temperature scan with the model's ground state and spin waves (4 spins and 28 couplings per cell, supercells of some thousands of spins): 21 s on 16 vCPUs (AMD EPYC).", "Together these used 75 vCPU-minutes."]}}